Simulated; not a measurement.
{"series": "Binding of C₂O₄²⁻, to give M(III) with 2 × oxalate, at a net charge of −1", "what_changes": "the element M", "about": "These values are gathered from the members' own records, and the series may have further members that aren't given here. A pair of members is compared in the methods that have both. The methods disagree on it if two put it in opposite orders, each by more than any stated margin, and it's otherwise too close to tell if one is within that margin. Signs are counted likewise. A percentage is null where the mean size is within the margin. Agreement between methods doesn't show that they're right.", "quantities": [{"quantity": "log₁₀ K of binding, with 12 outer waters", "methods_and_checks": ["Single points in def2-TZVPD and SMD water, with any CCSD(T) in a local approximation (DLPNO) and near its basis limit, on B3LYP-D4's structures and vibrations of the lowest forms that a learned potential proposed, at 25 °C. Any CCSD(T) has ωB97M-V's outer waters. All methods share their arrangements, which scatter by about 6 kJ/mol a solute, so small differences between members may be chance. Against 553 binding constants that were measured, or follow from measured constants, ωB97M-V's values with 12 outer waters were 2.5 powers of ten off on average (50% of their mean size), with a mean error of +1.8. The other methods' average misses were: PBE0-D3(BJ) 3.3, r²SCAN-D4 2.9, CCSD(T) 2.5 (on 131). Between like-charged cases that differ only in the ion or the ligand, the 2741 changes were off by 67% of their measured mean size, and 92% of the 1754 of a power of ten or more had the right sign. Within one oxidation state, the 2708 changes were off by 67% of their measured mean size, and 92% of the 1736 of a power of ten or more had the right sign. The check of ωB97M-V, whose marks were 2 powers of ten, 50% and 85%, was missed."], "members": [{"member": "Al", "note": "[Al(C₂O₄)(H₂O)₄]⁺ + C₂O₄²⁻ ⇌ [Al(C₂O₄)₂(H₂O)₂]⁻ + 2 H₂O.", "ωB97M-V": 5.1, "PBE0-D3(BJ)": 4.6, "r²SCAN-D4": 3.2, "CCSD(T)": 5.7}, {"member": "Sc", "note": "[Sc(C₂O₄)(H₂O)₅]⁺ + C₂O₄²⁻ ⇌ [Sc(C₂O₄)₂(H₂O)₃]⁻ + 2 H₂O.", "ωB97M-V": 7.3, "PBE0-D3(BJ)": 6.8, "r²SCAN-D4": 6.2, "CCSD(T)": 8.0}, {"member": "Cr", "note": "[Cr(C₂O₄)(H₂O)₄]⁺ + C₂O₄²⁻ ⇌ [Cr(C₂O₄)₂(H₂O)₂]⁻ + 2 H₂O. Its record lists a doubt.", "ωB97M-V": 10.5, "PBE0-D3(BJ)": 11.2, "r²SCAN-D4": 11.5}, {"member": "Fe", "note": "[Fe(C₂O₄)(H₂O)₄]⁺ + C₂O₄²⁻ ⇌ [Fe(C₂O₄)₂(H₂O)₂]⁻ + 2 H₂O.", "ωB97M-V": 9.1, "PBE0-D3(BJ)": 9.7, "r²SCAN-D4": 8.7}, {"member": "Co", "note": "[Co(C₂O₄)(H₂O)₄]⁺ + C₂O₄²⁻ ⇌ [Co(C₂O₄)₂(H₂O)₂]⁻ + 2 H₂O. Its record lists a doubt.", "ωB97M-V": 11.6, "PBE0-D3(BJ)": 14.2, "r²SCAN-D4": 13.2, "CCSD(T)": 10.3}, {"member": "Ga", "note": "[Ga(C₂O₄)(H₂O)₄]⁺ + C₂O₄²⁻ ⇌ [Ga(C₂O₄)₂(H₂O)₂]⁻ + 2 H₂O.", "ωB97M-V": 6.3, "PBE0-D3(BJ)": 6.1, "r²SCAN-D4": 4.8, "CCSD(T)": 7.4}, {"member": "Y", "note": "[Y(C₂O₄)(H₂O)₇]⁺ + C₂O₄²⁻ ⇌ [Y(C₂O₄)₂(H₂O)₄]⁻ + 3 H₂O.", "ωB97M-V": 5.6, "PBE0-D3(BJ)": 9.2, "r²SCAN-D4": 6.6}, {"member": "Ru", "note": "[Ru(C₂O₄)(H₂O)₄]⁺ + C₂O₄²⁻ ⇌ [Ru(C₂O₄)₂(H₂O)₂]⁻ + 2 H₂O.", "ωB97M-V": 6.7, "PBE0-D3(BJ)": 6.6, "r²SCAN-D4": 7.2}, {"member": "In", "note": "[In(C₂O₄)(H₂O)₄]⁺ + C₂O₄²⁻ ⇌ [In(C₂O₄)₂(H₂O)₂]⁻ + 2 H₂O.", "ωB97M-V": 4.4, "PBE0-D3(BJ)": 3.5, "r²SCAN-D4": 2.5, "CCSD(T)": 5.8}, {"member": "La", "note": "[La(C₂O₄)(H₂O)₆]⁺ + C₂O₄²⁻ ⇌ [La(C₂O₄)₂(H₂O)₄]⁻ + 2 H₂O.", "ωB97M-V": 4.1, "PBE0-D3(BJ)": 5.2, "r²SCAN-D4": 4.3}, {"member": "Ce", "note": "[Ce(C₂O₄)(H₂O)₇]⁺ + C₂O₄²⁻ ⇌ [Ce(C₂O₄)₂(H₂O)₄]⁻ + 3 H₂O.", "ωB97M-V": 3.7, "PBE0-D3(BJ)": 5.6, "r²SCAN-D4": 3.7}, {"member": "Au", "note": "[Au(C₂O₄)(H₂O)₂]⁺ + C₂O₄²⁻ ⇌ [Au(C₂O₄)₂]⁻ + 2 H₂O.", "ωB97M-V": 8.8, "PBE0-D3(BJ)": 6.2, "r²SCAN-D4": 7.3, "CCSD(T)": 9.4}, {"member": "Bi", "note": "[Bi(C₂O₄)(H₂O)₆]⁺ + C₂O₄²⁻ ⇌ [Bi(C₂O₄)₂(H₂O)₄]⁻ + 2 H₂O.", "ωB97M-V": 5.3, "PBE0-D3(BJ)": 5.2, "r²SCAN-D4": 4.5}], "agreement": {"margin": 0.5, "all methods": {"on_each_member's_sign": {"agree": 13, "disagree": 0}, "on_each_pair's_order": {"agree": 53, "disagree": 9, "too_close_to_tell": 16}}, "PBE0-D3(BJ) against ωB97M-V": {"on_each_member's_sign": {"agree": 13, "disagree": 0}, "on_each_pair's_order": {"agree": 56, "disagree": 8, "too_close_to_tell": 14}, "mean_difference": 0.431, "mean_absolute_difference_as_percent_of_the_mean_size": 17.4, "mean_absolute_difference_in_changes_between_members_as_percent_of_their_mean_size": 62.6}, "r²SCAN-D4 against ωB97M-V": {"on_each_member's_sign": {"agree": 13, "disagree": 0}, "on_each_pair's_order": {"agree": 61, "disagree": 4, "too_close_to_tell": 13}, "mean_difference": -0.369, "mean_absolute_difference_as_percent_of_the_mean_size": 15.1, "mean_absolute_difference_in_changes_between_members_as_percent_of_their_mean_size": 48.0}, "CCSD(T) against ωB97M-V": {"on_each_member's_sign": {"agree": 6, "disagree": 0}, "on_each_pair's_order": {"agree": 14, "disagree": 0, "too_close_to_tell": 1}, "mean_difference": 0.517, "mean_absolute_difference_as_percent_of_the_mean_size": 13.1, "mean_absolute_difference_in_changes_between_members_as_percent_of_their_mean_size": 31.4}}}, {"quantity": "log₁₀ K of binding, with no outer waters", "methods_and_checks": ["Single points in def2-TZVPD and SMD water, with any CCSD(T) in a local approximation (DLPNO) and near its basis limit, on B3LYP-D4's structures and vibrations of the lowest forms that a learned potential proposed, at 25 °C. Each species' form was chosen by ωB97M-V, allowing for outer waters, and so needn't be its lowest without them, or in another method. Against 553 binding constants that were measured, or follow from measured constants, ωB97M-V's values with no outer waters were 9.3 powers of ten off on average (185% of their mean size), with a mean error of +9.3. The other methods' average misses were: PBE0-D3(BJ) 10.0, r²SCAN-D4 10.1, LC-ωPBE-D3(BJ) 10.4, CCSD(T) 9.1 (on 188). Between like-charged cases that differ only in the ion or the ligand, the 2741 changes were off by 121% of their measured mean size, and 93% of the 1754 of a power of ten or more had the right sign. Within one oxidation state, the 2708 changes were off by 120% of their measured mean size, and 93% of the 1736 of a power of ten or more had the right sign. The check of ωB97M-V, whose marks were 2 powers of ten, 50% and 85%, was missed."], "members": [{"member": "Al", "note": "[Al(C₂O₄)(H₂O)₄]⁺ + C₂O₄²⁻ ⇌ [Al(C₂O₄)₂(H₂O)₂]⁻ + 2 H₂O.", "ωB97M-V": 20.4, "PBE0-D3(BJ)": 20.1, "r²SCAN-D4": 19.9, "LC-ωPBE-D3(BJ)": 20.7, "CCSD(T)": 21.1}, {"member": "Sc", "note": "[Sc(C₂O₄)(H₂O)₅]⁺ + C₂O₄²⁻ ⇌ [Sc(C₂O₄)₂(H₂O)₃]⁻ + 2 H₂O.", "ωB97M-V": 16.6, "PBE0-D3(BJ)": 16.3, "r²SCAN-D4": 16.7, "LC-ωPBE-D3(BJ)": 16.6, "CCSD(T)": 17.3}, {"member": "Cr", "note": "[Cr(C₂O₄)(H₂O)₄]⁺ + C₂O₄²⁻ ⇌ [Cr(C₂O₄)₂(H₂O)₂]⁻ + 2 H₂O. Its record lists a doubt.", "ωB97M-V": 20.6, "PBE0-D3(BJ)": 20.6, "r²SCAN-D4": 21.2, "LC-ωPBE-D3(BJ)": 20.9}, {"member": "Fe", "note": "[Fe(C₂O₄)(H₂O)₄]⁺ + C₂O₄²⁻ ⇌ [Fe(C₂O₄)₂(H₂O)₂]⁻ + 2 H₂O.", "ωB97M-V": 20.5, "PBE0-D3(BJ)": 20.4, "r²SCAN-D4": 21.0, "LC-ωPBE-D3(BJ)": 20.8}, {"member": "Co", "note": "[Co(C₂O₄)(H₂O)₄]⁺ + C₂O₄²⁻ ⇌ [Co(C₂O₄)₂(H₂O)₂]⁻ + 2 H₂O. Its record lists a doubt.", "ωB97M-V": 23.1, "PBE0-D3(BJ)": 23.2, "r²SCAN-D4": 24.2, "LC-ωPBE-D3(BJ)": 23.6, "CCSD(T)": 21.8}, {"member": "Ga", "note": "[Ga(C₂O₄)(H₂O)₄]⁺ + C₂O₄²⁻ ⇌ [Ga(C₂O₄)₂(H₂O)₂]⁻ + 2 H₂O.", "ωB97M-V": 20.5, "PBE0-D3(BJ)": 20.2, "r²SCAN-D4": 20.2, "LC-ωPBE-D3(BJ)": 20.8, "CCSD(T)": 21.7}, {"member": "Y", "note": "[Y(C₂O₄)(H₂O)₇]⁺ + C₂O₄²⁻ ⇌ [Y(C₂O₄)₂(H₂O)₄]⁻ + 3 H₂O.", "ωB97M-V": 15.4, "PBE0-D3(BJ)": 16.1, "r²SCAN-D4": 15.0, "LC-ωPBE-D3(BJ)": 16.6}, {"member": "Ru", "note": "[Ru(C₂O₄)(H₂O)₄]⁺ + C₂O₄²⁻ ⇌ [Ru(C₂O₄)₂(H₂O)₂]⁻ + 2 H₂O.", "ωB97M-V": 20.0, "PBE0-D3(BJ)": 20.4, "r²SCAN-D4": 21.7, "LC-ωPBE-D3(BJ)": 20.1}, {"member": "In", "note": "[In(C₂O₄)(H₂O)₄]⁺ + C₂O₄²⁻ ⇌ [In(C₂O₄)₂(H₂O)₂]⁻ + 2 H₂O.", "ωB97M-V": 17.5, "PBE0-D3(BJ)": 17.2, "r²SCAN-D4": 17.4, "LC-ωPBE-D3(BJ)": 17.7, "CCSD(T)": 18.9}, {"member": "La", "note": "[La(C₂O₄)(H₂O)₇]⁺ + C₂O₄²⁻ ⇌ [La(C₂O₄)₂(H₂O)₄]⁻ + 3 H₂O.", "ωB97M-V": 8.8, "PBE0-D3(BJ)": 9.3, "r²SCAN-D4": 8.3, "LC-ωPBE-D3(BJ)": 9.8}, {"member": "Ce", "note": "[Ce(C₂O₄)(H₂O)₇]⁺ + C₂O₄²⁻ ⇌ [Ce(C₂O₄)₂(H₂O)₄]⁻ + 3 H₂O.", "ωB97M-V": 10.5, "PBE0-D3(BJ)": 11.3, "r²SCAN-D4": 10.1, "LC-ωPBE-D3(BJ)": 11.7}, {"member": "Au", "note": "[Au(C₂O₄)(H₂O)₂]⁺ + C₂O₄²⁻ ⇌ [Au(C₂O₄)₂]⁻ + 2 H₂O.", "ωB97M-V": 28.3, "PBE0-D3(BJ)": 29.4, "r²SCAN-D4": 30.3, "LC-ωPBE-D3(BJ)": 28.9, "CCSD(T)": 29.0}, {"member": "Bi", "note": "[Bi(C₂O₄)(H₂O)₆]⁺ + C₂O₄²⁻ ⇌ [Bi(C₂O₄)₂(H₂O)₃]⁻ + 3 H₂O.", "ωB97M-V": 15.9, "PBE0-D3(BJ)": 15.7, "r²SCAN-D4": 15.4, "LC-ωPBE-D3(BJ)": 16.6, "CCSD(T)": 18.0}], "agreement": {"margin": 0.5, "all methods": {"on_each_member's_sign": {"agree": 13, "disagree": 0}, "on_each_pair's_order": {"agree": 64, "disagree": 4, "too_close_to_tell": 10}}, "PBE0-D3(BJ) against ωB97M-V": {"on_each_member's_sign": {"agree": 13, "disagree": 0}, "on_each_pair's_order": {"agree": 66, "disagree": 0, "too_close_to_tell": 12}, "mean_difference": 0.162, "mean_absolute_difference_as_percent_of_the_mean_size": 2.1, "mean_absolute_difference_in_changes_between_members_as_percent_of_their_mean_size": 9.6}, "r²SCAN-D4 against ωB97M-V": {"on_each_member's_sign": {"agree": 13, "disagree": 0}, "on_each_pair's_order": {"agree": 67, "disagree": 0, "too_close_to_tell": 11}, "mean_difference": 0.254, "mean_absolute_difference_as_percent_of_the_mean_size": 3.7, "mean_absolute_difference_in_changes_between_members_as_percent_of_their_mean_size": 16.7}, "LC-ωPBE-D3(BJ) against ωB97M-V": {"on_each_member's_sign": {"agree": 13, "disagree": 0}, "on_each_pair's_order": {"agree": 66, "disagree": 0, "too_close_to_tell": 12}, "mean_difference": 0.515, "mean_absolute_difference_as_percent_of_the_mean_size": 2.8, "mean_absolute_difference_in_changes_between_members_as_percent_of_their_mean_size": 7.9}, "CCSD(T) against ωB97M-V": {"on_each_member's_sign": {"agree": 7, "disagree": 0}, "on_each_pair's_order": {"agree": 18, "disagree": 1, "too_close_to_tell": 2}, "mean_difference": 0.786, "mean_absolute_difference_as_percent_of_the_mean_size": 5.7, "mean_absolute_difference_in_changes_between_members_as_percent_of_their_mean_size": 22.7}}}, {"quantity": "the product's shortest bond from the centre to that ligand, in Å", "methods_and_checks": ["B3LYP-D4 in C-PCM water, with no outer waters. Each species' form was chosen by ωB97M-V, allowing for outer waters, and so needn't be its lowest without them, or in another method."], "members": [{"member": "Al", "note": "In [Al(C₂O₄)₂(H₂O)₂]⁻.", "B3LYP-D4": 1.868}, {"member": "Sc", "note": "In [Sc(C₂O₄)₂(H₂O)₃]⁻.", "B3LYP-D4": 2.099}, {"member": "Cr", "note": "In [Cr(C₂O₄)₂(H₂O)₂]⁻.", "B3LYP-D4": 1.953}, {"member": "Fe", "note": "In [Fe(C₂O₄)₂(H₂O)₂]⁻.", "B3LYP-D4": 1.991}, {"member": "Co", "note": "In [Co(C₂O₄)₂(H₂O)₂]⁻.", "B3LYP-D4": 1.88}, {"member": "Ga", "note": "In [Ga(C₂O₄)₂(H₂O)₂]⁻.", "B3LYP-D4": 1.956}, {"member": "Y", "note": "In [Y(C₂O₄)₂(H₂O)₄]⁻.", "B3LYP-D4": 2.315}, {"member": "Ru", "note": "In [Ru(C₂O₄)₂(H₂O)₂]⁻.", "B3LYP-D4": 2.011}, {"member": "In", "note": "In [In(C₂O₄)₂(H₂O)₂]⁻.", "B3LYP-D4": 2.154}, {"member": "La", "note": "In [La(C₂O₄)₂(H₂O)₄]⁻.", "B3LYP-D4": 2.513}, {"member": "Ce", "note": "In [Ce(C₂O₄)₂(H₂O)₄]⁻.", "B3LYP-D4": 2.441}, {"member": "Au", "note": "In [Au(C₂O₄)₂]⁻.", "B3LYP-D4": 2.007}, {"member": "Bi", "note": "In [Bi(C₂O₄)₂(H₂O)₃]⁻.", "B3LYP-D4": 2.28}]}]}